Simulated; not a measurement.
{"formula": "BaFeF4", "space_group": "Cmc2_1", "property": "the electronic and static permittivities, Born charges and optical vibrations at Γ", "method": {"name": "the dielectric response, starting from the crystal as relaxed in HSE06", "program": "our DFT code", "as_run": ["Our DFT code calculated the response to a field and the vibrations at Γ by perturbation theory in HSE06, for the relaxed crystal, in its magnetic order and averaged over that order's domains. The force constants come from a coarser k-mesh than usual, on which soft polar vibrations come out too soft."], "in_general": "Perturbation theory gives the electronic permittivity and, except in most magnets, the Born charges. Where it can't take the ground state's functional, another stands in. Harmonic vibrations give the ions' part. Against measurements, r²SCAN's electronic permittivity was typically 5% off (HSE06's 2%), at worst 31% high or 66% low, and the top frequency 3%. Across 120 crystals, r²SCAN's static permittivity was typically 4% off below 20, and 21% above. Our DFT code gives the electrons' response and force constants. A repeat uses VASP. Our own scripts take slopes where runs give only forces or Berry phases, impose symmetry and sum rules, find the modes, and apply Gonze and Lee's formulas."}, "caution": "Some of these results are doubtful; see the notes after them.", "values": {"electronic_permittivity": null, "static_permittivity": null, "refractive_index": null, "birefringence": null, "lowest_optical_vibration_at_Γ_in_cm⁻¹": null, "highest_vibration_at_Γ_without_the_longitudinal_shift_in_cm⁻¹": null, "highest_vibration_at_Γ_with_the_longitudinal_shift_in_cm⁻¹": null}, "structure": {"cell": {"a": 4.269, "b": 15.071, "c": 5.802}, "sites": [["Ba", "4a", 0, 0.1536, 0], ["Fe", "4a", 0, 0.4142, 0.0407], ["F", "4a", 0, 0.0841, 0.5533], ["F", "4a", 0, 0.3034, 0.2371], ["F", "4a", 0, 0.3291, 0.7658], ["F", "4a", 0, 0.4682, 0.3911]], "relaxed_in": "HSE06", "starting_structure": "a measured one from the Crystallography Open Database"}, "notes_on_the_results": {"notes": ["Our DFT code calculated the response to a field and the vibrations at Γ by perturbation theory in HSE06, for the relaxed crystal, in its magnetic order and averaged over that order's domains. The force constants come from a coarser k-mesh than usual, on which soft polar vibrations come out too soft.", "This tool's values are printed only as calculated, and are too unsure to count as results. It has a soft vibration that may be polar, which may need a finer k-mesh than is used for a cell of this size.", "Electronic permittivity ε∞, with the ions held: 2.38 along a, 2.27 along b and 2.34 along c, with a mean of 2.33. Well below the gap and above the vibrations, the mean gives a refractive index of 1.526, and the birefringence is 0.037.", "Born charges in e, as means over directions: Ba +2.65 (principal values +2.31, +2.77 and +2.86), Fe +2.24, F1 −1.20 (principal values −1.75, −1.05 and −0.80), F2 −1.25, F3 −1.25 (principal values −1.49, −1.22 and −1.04), F4 −1.19 (principal values −1.67, −1.00 and −0.90). For a shift and a field along c they are +2.67, +2.22, −1.00, −1.22, −1.45 and −1.22.", "The static permittivity is too unsure to count as a result. It rests on a soft polar vibration, at about 53 cm⁻¹, which may need a finer k-mesh than this calculation has. As calculated, the static permittivity would be 8.51 along a, 16.2 along b and 10.5 along c, with a mean of 11.7. The polar vibrations' mean frequency, weighted by what each adds and taken over inverse squares, is only roughly 79 cm⁻¹.", "Optical vibrations at Γ, without the longitudinal shift, run from 53 to 473 cm⁻¹, and number 33. The lowest one's kinetic energy is 60% Ba and 31% F, and the highest one's 91% F. With the field that a long polar wave brings, the highest frequency in any direction is 507 cm⁻¹, and that vibration's kinetic energy is 75% F and 25% Fe."], "on_the_method": {"caveats": ["This tool's values are printed only as calculated, and are too unsure to count as results. It has a soft vibration that may be polar, which may need a finer k-mesh than is used for a cell of this size.", "The static permittivity is too unsure to count as a result. It rests on a soft polar vibration, at about 53 cm⁻¹, which may need a finer k-mesh than this calculation has."]}}, "run_times": {"this_calculation": ["Our DFT code, HSE06 DFPT Γ-point phonons with their ground state (24 atoms, 12 k-points, spin-polarised): 3.1 h on 32 vCPUs (AMD EPYC).", "Our DFT code, HSE06 single point (24 atoms, 24 k-points, spin-polarised): 94 s on 16 vCPUs (AMD EPYC).", "Our DFT code, HSE06 DFPT permittivity and Born charges with their ground state (24 atoms, 24 k-points, spin-polarised): 25 min on 32 vCPUs (AMD EPYC).", "Together these used 113 vCPU-hours."]}}